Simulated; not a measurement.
{"formula": "V2RuIr", "space_group": "Immm", "property": "orbital make-up of the electronic states", "method": {"name": "r²SCAN, with Löwdin's projections of the states", "program": "our DFT code", "known_error": "In our tests on 61 crystals, our DFT code and VASP agreed within 0.05 eV on a centre and 1 point on a share nine times in ten, but another choice of orbitals often changes a share by 10 to 60% of itself, and typically moves a centre by 0.1 eV, or by 0.3 for an early metal's d and 0.7 for a metal's p."}, "notes": ["Our DFT code projects the states on free atoms' orbitals, made orthogonal by Löwdin's method, and our own script averages over energy, so counts and shares are approximate.", "A shell's centre is the mean energy of the middle 80% of its filled states, over all its element's atoms, and its marks are the means around their 10% and 90% points. Its count includes its share of the bonds, so a formally empty shell has one too.", "Energies are from the Fermi level, and states are counted down to −12 eV, or −17 for V 3d. A shell may have gaps between its marks, so its centre is a mean and needn't be a level. Weight in a distant band can pull a mark far out, and the centre too.", "Densities of states are of both spins, and are converged to about 5%, except beside narrow peaks and in dips. Those at the Fermi level are averaged over about 0.1 eV, so beside a steep edge they take in its tail.", "The rest of the states lies in shells that aren't named, such as most elements' outer s, or in no orbital, as between the atoms. Most metals' empty p shells aren't projected on, so their neighbours' counts and shares take in part of that weight.", "These states are calculated without spin–orbit coupling, which would split Ir 5d.", "The remaining notes are on the crystal's structure and ground state.", "r²SCAN can give a metal moments that are too large, or that the real one lacks, and can choose the wrong order."], "structure": {"cell": {"a": 5.679, "b": 5.789, "c": 6.603}, "sites": [["V", "8n", 0.2479, 0.2851, 0], ["Ru", "4i", 0, 0, 0.2215], ["Ir", "4j", 0.5, 0, 0.2173]], "relaxed_in": "r²SCAN", "starting_structure": "a calculated one from the Alexandria database"}, "values": {"filled_shells": {"V 3d": {"electrons_per_atom": 3.8, "centre_eV": -2.39, "lower_mark_eV": -5.0, "upper_mark_eV": -0.5}, "Ru 4d": {"electrons_per_atom": 7.3, "centre_eV": -2.89, "lower_mark_eV": -5.0, "upper_mark_eV": -0.9}, "Ir 5d": {"electrons_per_atom": 7.9, "centre_eV": -3.71, "lower_mark_eV": -5.3, "upper_mark_eV": -1.4}}, "states_at_the_fermi_level_per_eV_per_atom": 0.46, "mean_states_per_eV_per_atom_in_ranges_from_the_fermi_level": {"−1.5 to 0 eV": 0.92, "−0.3 to 0 eV": 0.62, "0 to 0.3 eV": 0.33, "0 to 1.5 eV": 1.24}, "shares_at_the_fermi_level_percent": {"V 3d": 58, "Ru 4d": 19, "Ir 5d": 10, "the rest": 13}, "states_at_the_fermi_level_per_eV_per_atom_of_its_element": {"V 3d": 0.54, "Ru 4d": 0.35, "Ir 5d": 0.19}}, "ground_state": {"method": "r²SCAN", "program": "our DFT code", "energy_above_hull_meV_per_atom": 0, "magnetic_order": "antiferromagnetic"}, "notes_on_the_results": {"notes": ["Within 1.5 eV of the Fermi level the density of states, per eV and atom and averaged over about 0.1 eV, is highest (2.04) at +1.30 eV. Within 1.5 eV of the Fermi level it is lowest (0.30) at +0.20 eV."]}, "run_times": {"this_property": ["Our DFT code, r²SCAN single point with density of states (16 atoms, 6×6×6 k-mesh, 1,440-point k-mesh for the density of states, spin-polarised): 3.1 min on 16 vCPUs (Intel Xeon)."]}}